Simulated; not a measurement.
{"formula": "BeTe", "space_group": "F-43m", "property": "the elastic constants, and the bulk, shear and Young's moduli", "method": {"name": "small strains, starting from the crystal as relaxed in vdW-DF-cx", "program": "VASP 6.6.1", "run_in": "vdW-DF-cx", "as_run": ["VASP strained the relaxed crystal, in vdW-DF-cx."], "in_general": "The cell is strained slightly along each independent direction, its atoms are relaxed, and the elastic constants are read from the stresses, in the ground state's own method and magnetic order. The moduli are Hill's means for a dense polycrystal at 0 K. They say how a perfect crystal gives at first, and nothing of when it yields or breaks. Our DFT code, VASP or ABINIT gives the forces and stresses, and our own scripts fit the constants to them. Outside our DFT code they also relax the atoms, and they correct VASP's stress for its cutoff."}, "notes": ["VASP strained the relaxed crystal, in vdW-DF-cx."], "structure": {"cell": {"a": 5.639}, "sites": [["Be", "4a", 0, 0, 0], ["Te", "4c", 0.25, 0.25, 0.25]], "relaxed_in": "vdW-DF-cx", "starting_structure": "a calculated one from the Materials Project"}, "values": {"bulk_modulus_in_GPa": 59, "shear_modulus_in_GPa": 39, "Young's_modulus_in_GPa": 96}, "notes_on_the_results": {"notes": ["Elastic constants in GPa (atoms relaxed under strains of about 1%): C₁₁ = 96.5, C₁₂ = 39.5, C₄₄ = 48.9.", "A polycrystal, by Hill's mean: bulk modulus 58.5 GPa, shear modulus 39.4 GPa, Young's modulus 96.5 GPa, Poisson's ratio 0.23."]}, "run_times": {"this_calculation": ["The learned potential PET-OMat, finite-difference Hessian to precondition DFT's relaxation, 2 runs (2 atoms): 7 to 8 s each on 4 vCPUs (AMD EPYC).", "VASP, vdW-DF-cx relaxation in a fixed cell for the elastic constants, 2 runs (2 atoms, 432 k-points): 16 s (2 steps) and 33 s (3 steps) on 16 vCPUs (AMD EPYC).", "Together these used 14 vCPU-minutes."]}}